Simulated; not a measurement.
{"formula": "RbLaHgSe3", "space_group": "Cmcm", "property": "band gap", "method": {"name": "HSE06, without phonons or spin–orbit coupling, but for the values that name the coupling", "program": "dft", "known_error": "In our tests on 150 semiconductors to which it gave 1 to 4 eV, HSE06 missed the measured gap by 0.3 eV on average, and was up to about 1 eV too narrow in ionic ones."}, "notes": ["The change that spin–orbit coupling makes to the gap is from HSE06 made self-consistent with it.", "In our tests on 16 gaps under 4 eV, HSE06 with the coupling was 0.2 eV narrower than measured on average, and it can be 1 eV narrower in an ionic crystal."], "values": {"band_gap_eV": 2.24, "gap_type": "direct", "valence_top_at": "Γ", "conduction_bottom_at": "Γ", "least_direct_gap_eV": 2.24, "band_gap_with_spin_orbit_eV": 2.1, "least_direct_gap_with_spin_orbit_eV": 2.1}, "structure": {"cell": {"a": 4.405, "b": 14.94, "c": 11.417}, "sites": [["Rb", "4c", 0, 0.2543, 0.25], ["La", "4a", 0, 0, 0], ["Hg", "4c", 0, 0.5433, 0.25], ["Se", "4c", 0, 0.9309, 0.25], ["Se", "8f", 0, 0.367, 0.5539]], "relaxed_in": "r²SCAN+rVV10", "starting_structure": "a calculated one from the Alexandria database"}, "ground_state": {"method": "r²SCAN+rVV10", "program": "dft", "energy_above_hull_meV_per_atom": 0, "band_gap_eV": 1.73, "band_gap_with_spin_orbit_eV": 1.6, "magnetic_order": "none"}, "run_times": {"this_property": ["HSE06 single point with band energies (12 atoms, 24 k-points, bands at 4 k-points): 15 s on 16 vCPUs (AMD EPYC).", "HSE06 single point (12 atoms, 12 k-points): 18 s on 16 vCPUs (Intel Xeon).", "HSE06+SOC single point (12 atoms, 12 k-points): 51 s on 16 vCPUs (AMD EPYC).", "Together these used 22 vCPU-minutes."]}}